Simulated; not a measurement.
{"formula": "TaO2I", "space_group": "Cmcm", "property": "band gap", "method": {"name": "HSE06, without phonons or spin–orbit coupling, but for the values that name the coupling", "program": "dft", "known_error": "We have no test on such crystals, and in our tests on other compounds of early transition metals HSE06 was usually wider than the measured gap, mostly an edge of absorption, by 0.4 to 1.0 eV."}, "notes": ["HSE06's band edges were sought on its k-mesh, at points where the ground state's bands lie at or near their edges, and where its own levels pointed to a narrower gap. So a place that symmetry doesn't fix is usually taken from those bands, and is only rough.", "The change that spin–orbit coupling makes to the gap is from HSE06 made self-consistent with it.", "Coordinates of k are in the reciprocal axes of the conventional cell."], "structure": {"cell": {"a": 3.841, "b": 20.999, "c": 3.777}, "sites": [["Ta", "4c", 0, 0.0662, 0.25], ["O", "4c", 0, 0.5731, 0.25], ["O", "4c", 0, 0.9685, 0.25], ["I", "4c", 0, 0.8257, 0.25]], "relaxed_in": "r²SCAN+rVV10", "starting_structure": "a calculated one from the Alexandria database"}, "values": {"band_gap_eV": 1.53, "gap_type": "indirect", "valence_top_at": "near k = (0, 1, 0.4)", "conduction_bottom_at": "zone-boundary point k = (0, 1, 0)", "least_direct_gap_eV": 1.85, "least_direct_gap_at": "zone-boundary point k = (0, 1, 0)", "band_gap_with_spin_orbit_eV": 1.52, "least_direct_gap_with_spin_orbit_eV": 1.68}, "ground_state": {"method": "r²SCAN+rVV10", "program": "dft", "energy_above_hull_meV_per_atom": 0, "band_gap_eV": 0.95, "band_gap_with_spin_orbit_eV": 0.95, "magnetic_order": "none"}, "run_times": {"this_property": ["HSE06 single point with band energies, 2 runs (8 atoms): 7 s (36 k-points, bands at 1 k-point) and 15 s (100 k-points, bands at 4 k-points) on 16 vCPUs (AMD EPYC).", "HSE06+SOC single point with band energies (8 atoms, 36 k-points, bands at 1 k-point): 37 s on 16 vCPUs (AMD EPYC).", "Together these used 16 vCPU-minutes."]}}